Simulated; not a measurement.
{"formula": "Ag2In2SeS3", "space_group": "C2", "property": "self-trapping of a carrier as a small polaron", "of": {"carrier": "hole"}, "method": {"name": "r²SCAN+rVV10 supercell at one k-point, searched from several distortions in PBEsol, with the carrier's self-interaction avoided by taking its energy from an orbital of the distorted, neutral cell and its forces from a run with a twentieth of it", "program": "VASP 6.6.1, with our DFT code for the permittivities", "known_error": "In 34 cases in oxides and halides, of which only three were free holes, it agreed with measurement on whether a carrier traps itself."}, "notes": ["A starting distortion around a single atom was calculated for Ag, S and Se, and for no other element.", "Only a few of the crystal's bonds and sites were distorted, so a trap elsewhere isn't ruled out.", "The remaining notes are on the crystal's structure and ground state.", "r²SCAN+rVV10 puts Cu's and Ag's filled d levels too high, so such a compound's gap is typically 0.6 to 1.1 eV too narrow, and can close."], "structure": {"cell": {"a": 12.827, "b": 5.879, "c": 5.974, "beta": 117.4}, "sites": [["Ag", "4c", 0.1346, 0, 0.8647], ["In", "4c", 0.1251, 0.4866, 0.377], ["Se", "2a", 0, 0.7459, 0], ["S", "2b", 0, 0.2502, 0.5], ["S", "4c", 0.2479, 0.2338, 0.2631]], "relaxed_in": "r²SCAN+rVV10", "starting_structure": "a calculated one from the Open Quantum Materials Database"}, "values": {"trapping_energy_eV": 0.0}, "ground_state": {"method": "r²SCAN+rVV10", "program": "our DFT code", "energy_above_hull_meV_per_atom": 7, "magnetic_order": "none"}, "notes_on_the_results": {"notes": ["The supercell has 48 atoms, and its images lie 10.9 Å apart. In that cell, at one mean-value k-point, away from Γ, VASP relaxed six starting distortions with PBEsol, in which none bound the hole, and then the likeliest of them with r²SCAN+rVV10. In r²SCAN+rVV10, at that k-point, the undistorted cell's highest filled orbital is 42% on Ag, 33% on S and 20% on Se, counting only what lies within spheres about the atoms.", "No self-trapped hole was found. From the likeliest starting structure it spread too far to count as localised in both functionals, even when the forces that it exerts on the atoms were artificially increased. So the trapping energy is given as 0. A large polaron, wider than the cell, isn't ruled out."]}, "run_times": {"this_property": ["Our DFT code, r²SCAN single point, 2 runs (8 atoms): 11 s (48 k-points) and 28 s (200 k-points) on 4 vCPUs (AMD EPYC).", "Our DFT code, r²SCAN single point with band energies (8 atoms, 128 k-points, bands at 194 k-points): 14 s on 16 vCPUs (AMD EPYC).", "Our DFT code, r²SCAN single point with band energies (8 atoms, 128 k-points, bands at 5 k-points): 16 s on 4 vCPUs (AMD EPYC).", "Our DFT code, r²SCAN DFPT Γ-point phonons, permittivity and Born charges with their ground state (8 atoms, 200 k-points, further k-points of its own for the field's response): 1.9 min on 16 vCPUs (AMD EPYC).", "pydefect, finite-size charge corrections: 3 s on 4 vCPUs (AMD EPYC)."]}}